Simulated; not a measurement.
{"formula": "Zr2WSi2", "space_group": "P4/mbm", "property": "surface energy and work function", "of": {"face": "(2 0 1)", "termination": "Si, with Zr at 0.27 Å beneath it as cut"}, "method": {"name": "r²SCAN on a slab", "program": "dft", "known_error": "In our r²SCAN tests, work functions were 0.2 eV too low on average and up to 0.7 (37 faces of 16 crystals), and five elements' mean surface energies within 21% of measurement; compounds' are untested."}, "notes": ["The surface stress is rough: in our test on one face of a metal, it went from 0.8 to 1.9 N/m with the mesh and the thickness.", "The cut breaks 17.7 Zr–Si (2.66 to 2.79 Å), 11.8 Zr–W (3.12 Å), 8.8 Zr–Zr (3.31 to 3.50 Å) and 5.9 W–Si (2.64 Å) bonds per nm², for the two new faces together.", "The slab is bare and stoichiometric. A learned potential (PET-OMat) chose its cut and starting positions, from which r²SCAN relaxed it. A reconstruction may have been missed, and no other thickness was tried.", "The values leave out spin–orbit coupling."], "structure": {"cell": {"a": 6.699, "c": 3.794}, "sites": [["Zr", "4g", 0.1748, 0.6748, 0], ["W", "2b", 0, 0, 0.5], ["Si", "4h", 0.372, 0.872, 0.5]], "relaxed_in": "r²SCAN", "starting_structure": "a calculated one from the Alexandria database", "slab": {"atoms": 50, "thickness_A": 12.6, "surface_cell": {"a": 6.7, "b": 10.12, "gamma": 90.0}}}, "values": {"surface_energy_J_per_m2": 2.24, "work_function_eV": 4.31, "tensile_surface_stress_averaged_over_directions_N_per_m": 1.2, "outer_atoms_move_out_from_slab_middle_A": {"Si": 0.04}}, "ground_state": {"method": "r²SCAN", "program": "dft", "energy_above_hull_meV_per_atom": 27, "magnetic_order": "none"}, "run_times": {"this_property": ["The learned potential PET-OMat, first guess at the structure, which DFT may not use (10 atoms): 7 s on 4 vCPUs (Intel Xeon).", "The learned potential PET-OMat, screening and relaxations of candidate slabs, 3 runs (at most 112 atoms): from 28 s (1 face) to 3.8 min (11 faces) on 16 vCPUs, summing to 5.1 min.", "r²SCAN relaxation in a fixed cell (50 atoms, 24 k-points, cell with vacuum, 5 steps): 5 s on one H100 GPU.", "r²SCAN relaxation in a fixed cell, 4 runs (cell with vacuum): from 28 s (20 atoms, 60 k-points, 5 steps) to 65 s (60 atoms, 20 k-points, 5 steps) on 16 vCPUs, summing to 2.9 min.", "r²SCAN single point, 9 runs: from 12 s (10 atoms, 1,350 k-points) to 71 s (60 atoms, 48 k-points, cell with vacuum) on 16 vCPUs (AMD EPYC), summing to 5.4 min.", "r²SCAN single point (10 atoms, 1,404 k-points): 1.7 min on 4 vCPUs (Intel Xeon 6975P-C).", "Together these used 3.7 vCPU-hours and 5 s of an H100.", "These runs were for 5 cuts of its faces together."]}}